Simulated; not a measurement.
{"formula": "IOF3", "space_group": "P2_12_12_1", "property": "Seebeck coefficient against doping and temperature", "of": {"carriers": "electrons"}, "method": {"name": "Boltzmann equation at a constant relaxation time, on r²SCAN's bands with spin–orbit coupling and without rVV10", "program": "The DFT code and BoltzTraP2 26.3.1", "known_error": "In our only tests with gaps over 1 eV in r²SCAN, on three oxides and TiCoSb, whose gaps reach 2.2 eV, it fell short of all 14 measured coefficients, typically by a third. Our checks add no k-points between the lines that a note describes, so a value can occasionally be off by several times what they show, above all where many bands cross near an edge, as in a supercell."}, "notes": ["Each mass is that of one parabolic band with as many electrons and the same conductivity or Seebeck coefficient.", "The values without an axis are for grains of all orientations side by side.", "While one sign of carrier conducts, the coefficient depends on how the relaxation time changes with energy, and not on its length. The second set of values has scattering in proportion to the density of states, which in doped crystals missed measurements by more, nearly always falling short, and sometimes had the wrong sign.", "The highest power factor is sought among the dopings of 10¹⁷ to 10²¹ per cm³ that give the coefficient the carriers' own sign, and leave the Fermi level within 0.5 eV of the gap.", "Doping only moves the Fermi level in the static crystal's bands, which is crude at 10²¹ per cm³. Phonon drag and polarons are left out, and whether the crystal can be so doped or so heated isn't calculated.", "The remaining notes are on the crystal's structure and ground state.", "The gap of a halide in r²SCAN+rVV10 is typically 25 to 35% too narrow, by our tests.", "With spin–orbit coupling a gap in r²SCAN+rVV10 is usually too narrow, so it needn't be nearer the real one than the gap without."], "caution": "The crystal's structure or ground state is in some doubt; see the notes after the results.", "values": {"net_doping_per_cm3": [1e+18, 1e+19, 1e+20, 1e+21], "seebeck_coefficient_microvolt_per_K": {"300 K": [-477, -282, -114, null], "600 K": [-571, -374, -188, null], "900 K": [-630, -432, -241, -92]}, "seebeck_coefficient_with_scattering_by_density_of_states_microvolt_per_K": {"300 K": [-428, -234, -73, null], "600 K": [-513, -316, -131, 8], "900 K": [-563, -366, -174, -12]}, "seebeck_coefficient_by_axis_microvolt_per_K": {"a": {"300 K": [-478, -283, -115, -23], "600 K": [-573, -376, -189, -69], "900 K": [-635, -438, -247, -112]}, "b": {"300 K": [-475, -280, -110, -20], "600 K": [-565, -368, -180, -46], "900 K": [-618, -421, -228, -73]}, "c": {"300 K": [-478, -283, -115, null], "600 K": [-574, -377, -191, null], "900 K": [-633, -435, -244, null]}}, "conductivity_over_relaxation_time_1e18_per_ohm_m_s": {"300 K": [0.031, 0.31, 2.9, 18], "600 K": [0.028, 0.28, 2.6, 17], "900 K": [0.024, 0.23, 2.2, 15]}, "conductivity_over_relaxation_time_by_axis_1e18_per_ohm_m_s": {"a": {"300 K": [0.026, 0.25, 2.4, 14], "600 K": [0.023, 0.23, 2.2, 14], "900 K": [0.02, 0.2, 1.9, 14]}, "b": {"300 K": [0.025, 0.25, 2.3, 13], "600 K": [0.022, 0.22, 2.0, 11], "900 K": [0.018, 0.18, 1.7, 10]}, "c": {"300 K": [0.042, 0.42, 4.0, 28], "600 K": [0.038, 0.38, 3.6, null], "900 K": [0.033, 0.33, 3.2, null]}}, "fermi_level_above_the_conduction_band_bottom_eV": {"300 K": [-0.08, -0.02, 0.08, 0.31], "600 K": [-0.22, -0.1, 0.05, 0.29], "900 K": [-0.38, -0.2, -0.01, 0.26]}, "conductivity_mass_in_electron_masses": {"300 K": [0.91, 0.91, 0.97, 1.5], "600 K": [1.0, 1.0, 1.1, 1.7], "900 K": [1.2, 1.2, 1.3, 1.8]}, "seebeck_mass_in_electron_masses": {"300 K": [0.88, 0.88, 0.91, null], "600 K": [0.91, 0.91, 0.93, null], "900 K": [0.96, 0.96, 0.98, 1.1]}, "highest_power_factor_over_relaxation_time_1e10_W_per_m_K2_s": {"300 K": null, "600 K": null, "900 K": 16}, "doping_at_that_power_factor_per_cm3": {"300 K": null, "600 K": null, "900 K": 3e+20}, "seebeck_coefficient_at_that_power_factor_microvolt_per_K": {"300 K": null, "600 K": null, "900 K": -154}, "gap_of_these_bands_eV": 3.66}, "structure": {"cell": {"a": 4.954, "b": 5.37, "c": 11.132}, "sites": [["I", "4a", 0.1563, 0.0667, 0.0903], ["O", "4a", 0.1854, 0.6578, 0.5315], ["F", "4a", 0.0335, 0.2813, 0.2197], ["F", "4a", 0.038, 0.0081, 0.6839], ["F", "4a", 0.1787, 0.1222, 0.4611]], "relaxed_in": "r²SCAN+rVV10", "starting_structure": "a calculated one from the Materials Project"}, "ground_state": {"method": "r²SCAN+rVV10", "program": "dft", "energy_above_hull_meV_per_atom": 6, "magnetic_order": "none"}, "notes_on_the_results": {"notes": ["The bands have a gap of 3.66 eV, against a gap of 3.98 eV without spin–orbit coupling.", "Within 0.3 eV of their bottom, the conduction bands have minima at a point near k = (0.24, 0, 0) (2 valleys, in one spin–orbit branch). Here k is in the reciprocal axes of the conventional cell. Valleys with a barrier of under 15 meV between them count as one. Where the coupling parts the spins, a valley that is named for a point may lie beside it. Where two bands cross, the interpolation can make the crossing look like a valley.", "The sums count the calculated bands' states within 1.2 eV of the band edges, with BoltzTraP2's limit on the Fermi function's argument (fd._FD_XMAX) set to 60. For the second set, our script finds the mean squared velocity at each energy in bins of 0.005 meV, on up to eight randomly shifted k-meshes.", "BoltzTraP2 interpolated the bands from 285 k-points that symmetry leaves distinct, and misses further points near the edges by about 1 meV. The crystal's lattice planes lie up to 11.1 Å apart, so each k-point near a band edge was put on a line of 12 across the zone, at right angles to those planes. As a check, the sums were repeated with lines of half as many, and with a Fourier series that is smoother from one line to the next, each time with other random shifts. That changes the given tables of Seebeck coefficients and conductivities by 5% or less, with a coefficient's size taken as at least 86 μV/K and at most 500. Any that it changes by over 5%, or doesn't give, is null, as is an axis's coefficient wherever its conductivity is. So is any mass or power factor that rests on one, or itself changes by over 10%, or whose best doping isn't settled.", "The remaining notes are on the crystal's structure and ground state.", "Learned potentials relaxed some other structures of this formula and put them higher, and DFT didn't calculate them, so one may still be lower."]}, "run_times": {"this_property": ["r²SCAN single point, 2 runs (20 atoms): 19 s (32 k-points) and 32 s (144 k-points) on 4 vCPUs (AMD EPYC).", "r²SCAN single point with band energies (20 atoms, 32 k-points, bands at 73 k-points): 17 s on 16 vCPUs (AMD EPYC).", "r²SCAN single point with band energies (20 atoms, 32 k-points, bands at 12 k-points): 24 s on 4 vCPUs (AMD EPYC).", "r²SCAN+SOC single point with band energies, 3 runs (20 atoms, 32 k-points): from 18 s (bands at 36 k-points) to 79 s (bands at 94 k-points) on 16 vCPUs, summing to 2.0 min.", "r²SCAN+SOC single point with band energies (20 atoms, 32 k-points, bands at 182 k-points): 5.2 min on 16 vCPUs (Intel Xeon).", "BoltzTraP2, band interpolation and Boltzmann transport, 3 runs (20 atoms, 22 bands): from 30 s (165 irreducible k-points) to 33 s (285 irreducible k-points) on 4 vCPUs (Intel Xeon), summing to 93 s.", "BoltzTraP2, band interpolation and search for valleys (20 atoms, 22 bands, 109 irreducible k-points): 2 s on 4 vCPUs (AMD EPYC).", "Together these used 2.2 vCPU-hours."]}}